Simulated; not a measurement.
{"subject": "Diffusion of one Hf adatom on Pt(100)", "series": ["Adatoms on Pt(100), in which the adatom changes", "Hf adatoms on metals' fcc (100) faces, in which the substrate's metal changes"], "substrate": "The cell has Pt₈₀ and one adatom, in 11.10 × 11.10 Å at 90°, and is 23.4 Å high. It was cut from the fcc crystal (a = 3.926 Å in r²SCAN+rVV10), with close-packed rows along x, and its lowest 32 atoms are held. The clean slab was relaxed in each semilocal method, also from one random shake, which found nothing lower by over 0.02 eV. No other reconstruction was tried, whatever the real face does.", "method": {"r²SCAN+rVV10": "Plane-wave PAW in the DFT code, with a cutoff of 570 eV (the middle of a smooth one), 3 × 3 k-points centred on Γ, Gaussian smearing of 0.15 eV extrapolated to zero, and a dipole correction. Sites and saddles were run without spin, unless a test of each found a lower magnetic state. Each site and saddle is converged to 0.03 eV/Å on DFT's own forces, and each saddle's DFT curvature along its path is negative or nearly zero, unless a doubt says otherwise. Forces had an SCF tolerance of 1e-6 eV an atom, which is looser than the default. Each energy had the default, and the program's search for lower electronic states.", "PBEsol": "Converged in the same way at its own lattice constant (-0.2%), with a cutoff of 420 eV. Its points began at r²SCAN+rVV10's, and it had no search of its own for other sites or paths.", "RPBE": "Converged in the same way at its own lattice constant (+1.7%), with a cutoff of 420 eV. Its points began at r²SCAN+rVV10's, and it had no search of its own for other sites or paths.", "search": "The learned potential PET-MAD-S v1.6.0 and then PET-OMAD-S v1.0.0, corrected to this case's 26 r²SCAN+rVV10 points, proposed the structures. From 5 unlike places it found 1 site and traced 1 path between sites, and 2 exchanges with one surface atom, of which DFT followed the lowest if it came within about 0.6 eV of the hops. Every energy here is DFT's, but which sites a saddle joins, and the stability of each point in other directions, rest on that corrected potential.", "left_out": "The energies have no zero-point or thermal part, and no spin–orbit coupling. The cell is neutral, and the surface has no defects but those named."}, "known_errors": ["Against 87 measured barriers on flat faces, mostly of metals, r²SCAN+rVV10's median error is 26% (0.08 eV), more often too high than too low, which misses our mark of 20%. Between cases that share an adatom or a substrate and differ by over 0.1 eV, it has the right order in 169 of 186 pairs, with a mean error of 47% of the mean difference. The measurements have errors too, and those of different laboratories sometimes differ severalfold. On the 67 that all three have, the median errors are 25% in r²SCAN+rVV10, 26% in PBEsol and 19% in RPBE.", "Against 26 measured adsorption energies of metal atoms, nearly all on metals, r²SCAN+rVV10's median error is 26% (0.53 eV; always guessing the measured median gives 15%), and it binds too strongly in 21. That misses our mark of 10%.", "A harder search from other starts, begun on another potential, was made for 24 random cases of this sort. It changed none of 31 barriers by over 0.03 eV, and 2 more had a value in only one of the searches. Rearranged structures are only met by chance, and it met one over 0.1 eV below the usual search's lowest in 1 of those cases. In one its lowest site was 1.6 eV (20%) higher.", "In 15 random cases on flat metals, two more layers with a finer k-mesh and more vacuum changed barriers by a mean of 0.01 eV (2% of their mean size) and at most 0.03 eV, and adsorption energies by a mean of 0.04 eV (1% or less of their mean size) and at most 0.14 eV. In 1 case the larger cell gave no barrier. In one more the two cells' lowest sites were unlike structures, 2.8 eV apart.", "In 11 random cases on flat metals, a wider cell changed barriers by a mean of 0.01 eV (3% of their mean size) and at most 0.07 eV, and adsorption energies by a mean of 0.04 eV (1% of their mean size) and at most 0.11 eV. In one more the two cells' lowest sites were unlike structures, 1.1 eV apart."], "meanings": "An adsorption energy is from the clean slab and the free atom, and is negative where the atom binds. A barrier for hopping is the highest saddle on the lowest route that was found from the adatom's lowest site to a copy of it, less that site's energy. A structure counts as rearranged, and not as a site, if an atom of the slab has left its place, or if the adatom lies over 2 Å below where it would touch the slab from above (by covalent radii). In an exchange the adatom takes a surface atom's place, and that atom becomes the adatom. Its barrier also counts from the lowest site.", "energies_eV": {"barrier for hopping, in the easiest direction": {"r²SCAN+rVV10": 1.685, "PBEsol": 1.612, "RPBE": 1.536}, "barrier for exchange with a surface atom": {"r²SCAN+rVV10": 0.588, "PBEsol": 0.698, "RPBE": 0.451}, "adsorption energy": {"r²SCAN+rVV10": -9.793, "PBEsol": -9.908, "RPBE": -8.557}}, "agreement_between_methods": ["The barrier for hopping spans 0.149 eV among these 3 methods, or 9% of their mean size.", "The adsorption energy spans 1.351 eV among these 3 methods, or 14% of their mean size.", "Of the easiest hop and exchange, exchange is lower in r²SCAN+rVV10, PBEsol and RPBE.", "They agree on the sign of each energy that more than one of them gives."], "rates_per_second": {"about": "At 25, 100, 250 and 400 °C, for crossing one copy of that saddle from the site that its barrier counts from, by transition-state theory with no tunnelling or recrossing. Every method takes r²SCAN+rVV10's prefactors, which treat the adatom alone, on a held slab, as a quantum harmonic oscillator. The prefactors haven't been checked against measurements, and an error of 0.1 eV in a barrier changes a rate 49-fold at 25 °C and 5.6-fold at 400 °C.", "hopping, in the easiest direction": {"prefactor": "2.4e12, 2.4e12, 2.4e12, 2.4e12 (from vibrations of 3.3, 3.3 and 4.8 THz at the site, and 4.0 and 5.4 THz across the saddle)", "r²SCAN+rVV10": "7.9e-17, 4.2e-11, 1.4e-4, 5.8e-1", "PBEsol": "1.4e-15, 4.1e-10, 7.1e-4, 2.1e0", "RPBE": "2.6e-14, 4.3e-9, 3.8e-3, 7.6e0", "fastest_over_slowest": "3.3e2, 1.0e2, 27, 13"}, "exchange with a surface atom": {"prefactor": "2.4e12, 2.4e12, 2.4e12, 2.4e12 (assumed to be that for hopping in the easiest direction, so these rates may be tenfold off or more)", "r²SCAN+rVV10": "2.8e2, 2.8e4, 5.2e6, 9.5e7", "PBEsol": "3.8e0, 9.0e2, 4.5e5, 1.4e7", "RPBE": "5.7e4, 2.0e6, 1.1e8, 1.0e9", "fastest_over_slowest": "1.5e4, 2.2e3, 2.4e2, 71"}}, "routes_in_r²SCAN+rVV10": {"barrier for hopping, in the easiest direction": "Routes of this height span the whole plane. On the corrected potential one of them has 1 move, of 2.8 Å, and advances by (0.0, 2.8) Å.", "barrier for exchange with a surface atom": "On the corrected potential the Pt atom that is pushed out ends 4.0 Å from where the adatom was."}, "sites_and_saddles_in_r²SCAN+rVV10": {"lowest site": {"place": "a fourfold hollow", "nearest_neighbours_A": "4 Pt at 2.52", "height_over_the_clean_slab's_outermost_atom_A": 1.65, "most_displaced_atom_of_the_slab": "Pt, by 0.19 Å", "adatom's_Bader_charge_e": 1.71, "adatom's_Hirshfeld_moment_muB": 0.0, "change_in_the_work_function_eV": -1.1, "atoms_around_the_adatom_A": "Hf 0.00 0.00 0.00; Pt 1.45 1.45 -1.48; Pt -1.45 1.45 -1.48; Pt 1.45 -1.45 -1.48; Pt -1.45 -1.45 -1.48; Pt 0.00 0.00 -3.48"}, "saddle of the hop": {"energy_over_the_lowest_site_eV": 1.685, "place": "a bridge", "nearest_neighbours_A": "2 Pt at 2.35", "height_over_the_clean_slab's_outermost_atom_A": 1.75, "most_displaced_atom_of_the_slab": "Pt, by 0.23 Å", "adatom's_Bader_charge_e": 1.6, "adatom's_Hirshfeld_moment_muB": 0.0, "change_in_the_work_function_eV": -1.16, "adatom's_rough_share_of_the_motion_along_the_path": 0.9, "atoms_around_the_adatom_A": "Hf 0.00 0.00 0.00; Pt -1.61 0.00 -1.72; Pt 1.61 0.00 -1.72; Pt -1.38 -2.74 -1.66; Pt -1.38 2.74 -1.66; Pt 1.38 2.74 -1.66; Pt 1.38 -2.74 -1.66; Pt 0.00 1.37 -3.61; Pt 0.00 -1.37 -3.61"}, "saddle of the exchange": {"energy_over_the_lowest_site_eV": 0.588, "nearest_neighbours_A": "1 Pt at 2.48, 2 Pt at 2.50, 1 Pt at 2.67, 1 Pt at 2.87", "height_over_the_clean_slab's_outermost_atom_A": 1.22, "most_displaced_atom_of_the_slab": "Pt, by 1.27 Å, with its neighbours 1 Hf at 2.48, 2 Pt at 2.54 Å", "adatom's_Bader_charge_e": 1.78, "adatom's_Hirshfeld_moment_muB": 0.0, "change_in_the_work_function_eV": -0.59, "adatom's_rough_share_of_the_motion_along_the_path": 0.23, "atoms_around_the_adatom_A": "Hf 0.00 0.00 0.00; Pt -1.74 -1.74 -0.36; Pt -1.27 1.87 -1.07; Pt 1.87 -1.27 -1.07; Pt 1.73 1.73 -1.07; Pt 0.24 0.24 -2.84; Pt -2.43 0.30 -3.01; Pt 0.30 -2.43 -3.01"}, "end of the exchange": {"nearest_neighbours_A": "1 Pt at 2.58, 2 Pt at 2.76, 2 Pt at 2.77, 1 Pt at 2.80, 1 Pt at 2.81, 2 Pt at 2.91", "height_over_the_clean_slab's_outermost_atom_A": 0.19, "most_displaced_atom_of_the_slab": "Pt, by 2.67 Å, with its neighbours 1 Hf at 2.58, 2 Pt at 2.64, 1 Pt at 2.65 Å", "place": "in the place of the atom that it pushed out", "adatom's_Bader_charge_e": 1.98, "adatom's_Hirshfeld_moment_muB": 0.0, "change_in_the_work_function_eV": -0.37, "atoms_around_the_adatom_A": "Hf 0.00 0.00 0.00; Pt -1.46 -1.46 1.56; Pt 2.75 -0.02 -0.16; Pt -0.02 2.75 -0.16; Pt 1.32 -1.39 -2.01; Pt -1.39 1.32 -2.01; Pt 1.34 1.34 -2.06; Pt -1.40 -1.40 -2.00; Pt 0.01 -2.91 -0.10; Pt -2.91 0.01 -0.10; Pt 2.75 2.76 -0.18; Pt -2.80 2.76 -0.16; Pt 2.76 -2.80 -0.16; Pt -0.03 -0.03 -4.04; Pt -2.88 -2.88 -0.16"}}, "clean_surface": {"work_function_eV": {"r²SCAN+rVV10": 5.83, "PBEsol": 5.8, "RPBE": 5.51}, "top_layer's_d_band_centre_from_the_Fermi_level_eV": {"r²SCAN+rVV10": {"Pt": -2.22}}}, "free_atom": {"moment_muB": {"r²SCAN+rVV10": 2.0, "PBEsol": 2.0, "RPBE": 2.0}}, "run_times": ["r²SCAN+rVV10 relaxation of a bulk metal in the DFT code (1 atoms): 10 s on 8 vCPUs (AMD EPYC).", "r²SCAN+rVV10 relaxation of a clean slab (80 atoms): 942 s on 16 vCPUs (AMD EPYC).", "search for sites and paths on the learned potential PET-MAD-S v1.6.0 (81 atoms): 151 s on 8 vCPUs (AMD EPYC).", "r²SCAN+rVV10 single points that steer the search in the DFT code, 4 runs (81 atoms): 10 to 25 s each on one H100.", "search for sites and paths on the learned potential PET-OMAD-S v1.0.0, corrected to the DFT points so far, 2 runs (81 atoms): 115 to 157 s each on 8 vCPUs (AMD EPYC, Intel Xeon).", "r²SCAN+rVV10 points that settle a minimum, and its search for lower states, in the DFT code, 2 runs (81 atoms): 56 to 137 s each on one H100.", "r²SCAN+rVV10 points that settle a saddle, and its search for lower states, in the DFT code, 2 runs (81 atoms): 65 to 66 s each on one H100.", "r²SCAN+rVV10 single point of a clean slab, with the search for lower states, in the DFT code (80 atoms): 872 s on 16 vCPUs (AMD EPYC).", "r²SCAN+rVV10 states of a free atom in the DFT code (1 atoms): 61 s on 8 vCPUs (AMD EPYC).", "r²SCAN+rVV10 single points for the adatom's vibrations in the DFT code, 2 runs (81 atoms): 43 to 66 s each on one H100.", "PBEsol relaxation of a bulk metal in the DFT code (1 atoms): 7 s on 8 vCPUs (AMD EPYC).", "PBEsol relaxation of a clean slab, 2 runs (80 atoms): 21 to 359 s each on 16 vCPUs (AMD EPYC).", "PBEsol single point of a clean slab, with the search for lower states, in the DFT code (80 atoms): 288 s on 16 vCPUs (AMD EPYC).", "PBEsol states of a free atom in the DFT code (1 atoms): 22 s on 8 vCPUs (AMD EPYC).", "PBEsol points that settle a minimum, and its search for lower states, in the DFT code (81 atoms): 52 s on one H100.", "PBEsol points that settle a saddle, and its search for lower states, in the DFT code, 2 runs (81 atoms): 31 to 34 s each on one H100.", "RPBE relaxation of a bulk metal in the DFT code (1 atoms): 8 s on 8 vCPUs (AMD EPYC).", "RPBE relaxation of a clean slab, 2 runs (80 atoms): 20 to 306 s each on 16 vCPUs (AMD EPYC).", "RPBE single point of a clean slab, with the search for lower states, in the DFT code (80 atoms): 298 s on 16 vCPUs (AMD EPYC).", "RPBE states of a free atom in the DFT code (1 atoms): 27 s on 8 vCPUs (AMD EPYC).", "RPBE points that settle a minimum, and its search for lower states, in the DFT code (81 atoms): 37 s on one H100.", "RPBE points that settle a saddle, and its search for lower states, in the DFT code, 2 runs (81 atoms): 34 to 40 s each on one H100."]}